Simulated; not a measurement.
{"formula": "AlN", "space_group": "Fm-3m", "property": "Seebeck coefficient against doping and temperature", "of": {"carriers": "electrons"}, "method": {"name": "Boltzmann equation at a constant relaxation time, on HSE06's bands with spin–orbit coupling, as our own script fitted them to its levels and r²SCAN's", "program": "The DFT code and BoltzTraP2 26.3.1"}, "notes": ["BoltzTraP2 interpolated the bands from 210 k-points that symmetry leaves distinct, and misses further points near the edges by about 1 meV.", "Each mass is that of one parabolic band with as many electrons and the same conductivity or Seebeck coefficient.", "While one sign of carrier conducts, the coefficient depends on how the relaxation time changes with energy, and not on its length. The second set of values has scattering in proportion to the density of states, which in doped crystals missed measurements by more, nearly always falling short, and sometimes had the wrong sign.", "Doping only moves the Fermi level in the static crystal's bands, which is crude at 10²¹ per cm³. Phonon drag and polarons are left out, and whether the crystal can be so doped or so heated isn't calculated.", "The remaining notes are on the crystal's structure and ground state.", "A real form can lie above another if it is made at high pressure or temperature. DFT can also misrank two forms, as r²SCAN puts rutile above anatase, and hcp Co above bcc.", "The gap in r²SCAN is typically 20 to 30% too narrow, by our tests."], "caution": "Some of these results are doubtful; see the notes after them.", "structure": {"cell": {"a": 4.038}, "sites": [["Al", "4a", 0, 0, 0], ["N", "4b", 0.5, 0.5, 0.5]], "relaxed_in": "r²SCAN", "starting_structure": "a calculated one from the Materials Project"}, "values": {"net_doping_per_cm3": [1e+18, 1e+19, 1e+20, 1e+21], "seebeck_coefficient_microvolt_per_K": {"300 K": [-470, -275, -109, -34], "600 K": [-567, -370, -186, -70], "900 K": [-630, -432, -243, -105]}, "seebeck_coefficient_with_scattering_by_density_of_states_microvolt_per_K": {"300 K": [-417, -225, -71, -16], "600 K": [-509, -313, -133, -32], "900 K": [-564, -367, -180, -51]}, "conductivity_over_relaxation_time_1e18_per_ohm_m_s": {"300 K": [0.069, 0.69, 6.6, 57], "600 K": [0.065, 0.65, 6.3, 57], "900 K": [0.062, 0.62, 6.1, 57]}, "fermi_level_above_the_conduction_band_bottom_eV": {"300 K": [-0.08, -0.01, 0.08, 0.36], "600 K": [-0.21, -0.09, 0.06, 0.35], "900 K": [-0.37, -0.19, 0.01, 0.34]}, "conductivity_mass_in_electron_masses": {"300 K": [0.41, 0.41, 0.43, 0.49], "600 K": [0.43, 0.43, 0.45, 0.49], "900 K": [0.45, 0.45, 0.46, 0.49]}, "seebeck_mass_in_electron_masses": {"300 K": [0.83, 0.84, 0.86, 1.1], "600 K": [0.88, 0.89, 0.91, 1.2], "900 K": [0.96, 0.96, 0.99, 1.3]}, "highest_power_factor_over_relaxation_time_1e10_W_per_m_K2_s": {"300 K": 7.9, "600 K": 28, "900 K": 63}, "doping_at_that_power_factor_per_cm3": {"300 K": 7e+19, "600 K": 1e+21, "900 K": 1e+21}, "seebeck_coefficient_at_that_power_factor_microvolt_per_K": {"300 K": -130, "600 K": -70, "900 K": -105}, "with_a_coefficient_of_at_least_100_microvolt_per_K": {"highest_power_factor_over_relaxation_time_1e10_W_per_m_K2_s": {"600 K": 25}, "doping_at_that_power_factor_per_cm3": {"600 K": 4e+20}, "seebeck_coefficient_at_that_power_factor_microvolt_per_K": {"600 K": -102}}, "gap_of_these_bands_eV": 6.07}, "ground_state": {"method": "r²SCAN", "program": "dft", "energy_above_hull_meV_per_atom": 169, "magnetic_order": "none"}, "notes_on_the_results": {"notes": ["The bands are r²SCAN's, corrected by a fit to HSE06's own levels at 68 k-points. Near the edges the fit misses a point that is left out of it by about 1 meV, on average.", "The bands have a gap of 6.07 eV, against a gap of 5.51 eV in r²SCAN with spin–orbit coupling.", "Within 0.3 eV of their bottom, the conduction bands have minima at X (3 valleys). Valleys with a barrier of under 15 meV between them count as one.", "The highest power factor is sought among the dopings of 10¹⁷ to 10²¹ per cm³ that give the coefficient the carriers' own sign, and leave the Fermi level within 0.5 eV of the gap. At 600 and 900 K it is still rising at one of those limits. At 600 K its coefficient is under 100 μV/K in size, so the carriers' own conduction of heat would leave a poor thermoelectric.", "The remaining notes are on the crystal's structure and ground state.", "The crystal lies 169 meV per atom above another structure of this formula, a measured one (COD 9008860) in space group P6_3mc."], "on_the_method": {"known_error": "In our only tests with gaps over 1 eV in r²SCAN, on three oxides and TiCoSb, whose gaps reach 2.2 eV, it fell short of all 14 measured coefficients, typically by a third."}}, "run_times": {"this_property": ["r²SCAN+SOC single point with band energies, 4 runs (2 atoms, 8×8×8 k-mesh): from 5 s (bands at 84 k-points) to 5 s (bands at 20 k-points) on 4 vCPUs (AMD EPYC), summing to 20 s.", "Gaussian-process model of a hybrid's correction to the bands, 3 runs: 1 s each on 4 vCPUs, summing to 3 s.", "HSE06+SOC single point with band energies, 2 runs (2 atoms, 7×7×7 k-mesh, light settings): 8 s (bands at 20 k-points) and 10 s (bands at 28 k-points) on 16 vCPUs.", "BoltzTraP2, band interpolation and Boltzmann transport (2 atoms, 5 bands, 210 irreducible k-points): 9 s on 4 vCPUs (AMD EPYC).", "BoltzTraP2, band interpolation and search for valleys (2 atoms, 5 bands, 210 irreducible k-points): 7 s on 4 vCPUs (AMD EPYC).", "Together these used 7.4 vCPU-minutes."]}}